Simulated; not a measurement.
{"formula": "CdF2", "space_group": "Fm-3m", "property": "sound speeds, the Debye temperature, and rough estimates of the thermal conductivity", "method": {"name": "Christoffel's equation for sound, starting from the crystal as relaxed in PBE+D3", "program": "dft", "run_in": "PBE+D3", "by_quantity": ["Debye temperature, longitudinal speed of sound, transverse speed of sound: PBE+D3, from the elastic constants"], "in_general": "The elastic constants, from strained cells in the ground state's own method, give the speeds and the Debye temperature. Cahill's model gives the conductivity of a glass, and Slack's formula a rough one for the crystal, with no scattering calculated and the anharmonicity guessed from Poisson's ratio. In our test on 51 measured crystals, with r²SCAN's elastic constants, Slack's was typically off by a factor of 2.6, either way. The ground state's own program gives the stresses. Our own scripts fit the elastic constants to them, and apply the published formulas."}, "structure": {"cell": {"a": 5.445}, "sites": [["Cd", "4a", 0, 0, 0], ["F", "8c", 0.25, 0.25, 0.25]], "relaxed_in": "PBE+D3", "starting_structure": "a measured one from the Crystallography Open Database"}, "values": {"longitudinal_sound_speed_of_a_polycrystal_in_km/s": 4.71, "shear_sound_speed_of_a_polycrystal_in_km/s": 2.16, "Debye_mean_of_the_sound_speeds_in_km/s": 2.37, "highest_sound_speed_in_any_direction_in_km/s": 5.24, "lowest_sound_speed_in_any_direction_in_km/s": 1.73, "acoustic_impedance_of_a_polycrystal_in_MRayl": 29.2, "Debye_temperature_from_the_elastic_constants_in_K": 297, "least_lattice_thermal_conductivity_at_300_K_by_Cahill's_model_in_W/(m_K)": 0.81, "lattice_thermal_conductivity_at_300_K_by_Slack's_formula_in_W/(m_K)": 2.8}, "notes_on_the_results": {"notes": ["Sound, from the elastic constants by the DFT code's PBE+D3: in a polycrystal 4.71 km/s lengthwise and 2.16 in shear, from a bulk modulus of 99.0 GPa, a shear modulus of 28.8 GPa and a density of 6.19 g/cm³. Its acoustic impedance is 29.2 MRayl.", "The three waves' speeds in km/s are 5.24, 1.73 and 1.73 along a. Over all directions they range from 1.73 to 5.24.", "Debye temperature: 297 K, from a mean speed of 2.37 km/s, which is over the single crystal's directions and weights the slowest waves most.", "Cahill's model gives 0.81 W/(m K) at 300 K for the conductivity that its lattice would have as a glass, which is roughly the least that it could have.", "Slack's formula gives 2.8 W/(m K) at 300 K, for 3 atoms in the primitive cell and a Grüneisen parameter of 2.29, which is only guessed from Poisson's ratio, 0.37. No scattering of phonons was calculated."]}, "run_times": {"this_calculation": ["PBE+D3 relaxation in a fixed cell for the elastic constants, 2 runs (3 atoms, 432 k-points, 3 steps): 3 to 4 s each on 4 vCPUs (Intel Xeon)."]}}